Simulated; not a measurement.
{"formula": "CaAcPH2", "space_group": "Cmcm", "property": "orbital make-up of the electronic states", "method": {"name": "r²SCAN, with Löwdin's projections of the states", "program": "our DFT code", "known_error": "In our tests on 61 crystals, our DFT code and VASP agreed within 0.05 eV on a centre and 1 point on a share nine times in ten, but another choice of orbitals often changes a share by 10 to 60% of itself, and typically moves a centre by 0.1 eV, or by 0.3 for an early metal's d and 0.7 for a metal's p."}, "notes": ["Our DFT code projects the states on free atoms' orbitals, made orthogonal by Löwdin's method, and our own script averages over energy, so counts and shares are approximate.", "A shell's centre is the mean energy of the middle 80% of its filled states, over all its element's atoms, and its marks are the means around their 10% and 90% points. Its count includes its share of the bonds, so a formally empty shell has one too.", "Energies are from the valence-band top, and states are counted down to −12 eV, or −17 for Ac 6d and P 3p. A shell may have gaps between its marks, so its centre is a mean and needn't be a level. Weight in a distant band can pull a mark far out, and the centre too.", "The shares of the highest filled and the lowest empty state are means over any states that are degenerate with them. Those within 0.3 eV can differ, since a flatter band nearby can outweigh that state.", "The rest of the states lies in shells that aren't named, such as most elements' outer s, or in no orbital, as between the atoms. Most metals' empty p shells aren't projected on, so their neighbours' counts and shares take in part of that weight.", "The empty d shell of Ca is projected on for the shares, and not for the counts.", "The d shells of Ca and Ac are wide enough to take in part of the neighbours' states, so their weight in the filled states can be too high.", "The f shell of Ac is empty in the free atom, so its count is mixed in from other states, and its weight in the filled states depends much on the projection.", "r²SCAN puts the empty f levels of Ac too low, so their share of the lowest empty states can be too high.", "The values leave out spin–orbit coupling."], "values": {"filled_shells": {"Ac 6d": {"electrons_per_atom": 1.9, "centre_eV": null, "lower_mark_eV": null, "upper_mark_eV": -1.5}, "Ac 5f": {"electrons_per_atom": 0.4, "centre_eV": -2.79, "lower_mark_eV": -7.0, "upper_mark_eV": -1.1}, "P 3p": {"electrons_per_atom": 4.4, "centre_eV": -1.7, "lower_mark_eV": -2.7, "upper_mark_eV": -0.9}, "H 1s": {"electrons_per_atom": 1.2, "centre_eV": -3.99, "lower_mark_eV": -5.0, "upper_mark_eV": -2.7}}, "shares_within_0.3_eV_of_the_valence_band_top_percent": {"P 3p": 78, "H 1s": 6, "Ac 6d": 6, "Ca 3d": 4, "Ac 5f": 3, "the rest": 2}, "shares_within_0.3_eV_of_the_conduction_band_bottom_percent": {"Ac 6d": 47, "Ca 3d": 31, "Ac 5f": 7, "P 3p": 3, "H 1s": 1, "the rest": 11}, "shares_of_the_highest_filled_state_percent": {"P 3p": 84, "H 1s": 7, "Ac 6d": 6, "Ac 5f": 1, "the rest": 2}, "shares_of_the_lowest_empty_state_percent": {"Ac 6d": 64, "Ca 3d": 31, "Ac 5f": 3, "the rest": 2}}, "structure": {"cell": {"a": 4.113, "b": 12.03, "c": 7.648}, "sites": [["Ca", "4a", 0, 0, 0], ["Ac", "4c", 0, 0.2646, 0.25], ["P", "4c", 0, 0.5622, 0.25], ["H", "8f", 0, 0.1848, 0.5677]], "relaxed_in": "r²SCAN", "starting_structure": "a calculated one from the Alexandria database"}, "ground_state": {"method": "r²SCAN", "program": "our DFT code", "energy_above_hull_meV_per_atom": 21, "magnetic_order": "none"}, "notes_on_the_results": {"notes": ["Part of Ac 6d lies far down, among the s bands, which pull its lower mark down to −7.3 eV, and can pull its centre too, which comes out at −3.38 eV, so neither is given as a value.", "The remaining notes are on the crystal's structure and ground state.", "At its size, the gap in r²SCAN is typically 20 to 40% too narrow, by our tests, and can be under half the real one."]}, "run_times": {"this_property": ["Our DFT code, r²SCAN single point with density of states, 2 runs (10 atoms, 196 k-points, 1,568-point k-mesh for the density of states): 32 s each on 16 vCPUs (Intel Xeon).", "Of these, the runs added for the analysis of the shells (methods run: r²SCAN) used 8.5 vCPU-minutes.", "Of these, the runs added for the analysis of the band edges (methods run: r²SCAN) used 8.5 vCPU-minutes.", "A calculation may also rest on runs that weren't added for it."]}}